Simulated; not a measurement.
{"property": "core-level binding energies and their shifts (XPS)", "surface": "amorphous InGaZnO₄ with 6.9 OH per nm²", "species": "What this step leaves on the surface.", "step": "Co-reactant's ligand exchange, on amorphous InGaZnO₄ with 6.9 OH per nm²: first SiHCl₃ binds at O–H and loses Cl as HCl; and in this step H₂O replaces the grafted group's Cl with OH, releasing HCl", "equation": "O–SiHCl₂* + H₂O → O–SiHCl(OH)* + HCl", "notation": "A star marks what is bound to the surface. The atoms before a grafted atom count the surface's hydrogens that its ligands have taken, and it may be bonded to more.", "molecules": ["SiHCl₃, trichlorosilane (TCS)", "H₂O, water", "HCl, hydrogen chloride"], "structure_from": "r²SCAN+rVV10 in our DFT code relaxed it, after a search with a learned potential. In that functional the step's energy is -0.38 eV, where a negative one is downhill. That doesn't show that the step occurs, and the product may have lower forms.", "series": ["Core levels after a step on several surfaces: first SiHCl₃ binds at X–H and loses Cl as HCl; and in this step H₂O replaces the grafted group's Cl with OH, releasing HCl, changing the surface", "Core levels after a step on amorphous InGaZnO₄ with 6.9 OH per nm²: first SiHL₃ binds at O–H and loses L as HL; and in this step H₂O replaces the grafted group's L with OH, releasing HL, changing the ligand L", "Core levels after a step on amorphous InGaZnO₄ with 6.9 OH per nm²: first a precursor of Si binds at O–H and loses Cl as HCl; and in this step H₂O replaces the grafted group's Cl with OH, releasing HCl, changing the rest of the precursor"], "slab": "The slab was cut from a glass that the learned potential PET-MAD-S 1.6 quenched from the melt, and that r²SCAN+rVV10 relaxed to zero stress. Its lower part is held, and carries three split water molecules. That potential placed the water, and annealed the slab, and r²SCAN+rVV10 then chose among several forms. Here its cell has 56 O, 12 Zn, 12 In, 12 Ga, 15 H, Si and Cl in all, on 1.16 nm², which makes 0.86 of the added species per nm². This is one patch of 1.2 nm² of one glass, whose sites differ from each other and from other patches'. The clean face is metastable, as a rearranged form of a slab of 105 atoms lies about 0.4 eV lower in r²SCAN+rVV10.", "definition": "A binding energy is the energy that takes one electron out of that atom's core shell, with the other electrons relaxed and the nuclei held, as in the main line of an X-ray photoelectron spectrum (XPS). It counts from the clean face's vacuum level, with the substrate's own lines held where they are on the clean face, as spectra are aligned in practice. A measured spectrum counts from the sample's Fermi level, and so lies several eV lower, so it's the distances between the lines here, the substrate's included, that compare with one. A shift is this line less the other, so that a positive one is a higher binding energy. Its initial-state part is the change in the depth of the shell's Kohn–Sham level without a hole, and its final-state part is the rest, which is negative where the hole is better screened. Satellites, multiplets and vibrations are left out.", "method": "Plane-wave PAW DFT in VASP 6.6.1, in r²SCAN, HSE06 and PBEsol, all on that one structure, with a cutoff of 450 eV, real-space projectors, Gaussian smearing of 0.05 eV, the Γ point, and the Coulomb kernel cut off across the vacuum. The PAW files are O, Zn, In_d, Ga_d, H, Si_GW and Cl_GW. Each energy is the difference of two self-consistent total energies, with and without the hole (ΔSCF). The hole is spherical and has no spin, and the rest of the core is frozen. The runs have no spin. The electron leaves the slab. Our own classical correction turns the thin slab, with a hole in every cell, into a thick solid with one hole. It treats the hole as a charge in a layered dielectric (after Komsa and Pasquarello, Phys. Rev. Lett. 110, 095505, 2013), whose permittivity is the slab's own answer to a field in r²SCAN. With a hole the bands' fillings are held, with few or no empty bands, so VASP's warnings of too few bands and of their order are expected. The energy is minimised until a step gains under 3 meV, or for at most 16 steps (twice, if those still gain over 30), in PBEsol from the ground state's orbitals, and then in each other functional from the last one's. That aims at the state which grows out of the ground state, though where the hole pulls an empty level down, electrons can drift into it. Charges are Bader's, from critic2, and count the hole's own. They're only a rough guide to a shift, since a hole makes its atom's basin swell, and the border between two atoms of one element moves easily. So a species' gain of Bader electrons overstates what the hole draws from the slab, most of all where its atom is bonded to the surface. A bond here is a distance within about 0.4 Å of the sum of two covalent radii. For H that is 0.3 Å, so a line's fragment may be named without an H that bridges to the surface.", "scale": "The calculation gives only differences, so each functional is made to match one measured line of each element, which no shift depends on: Si 2p3/2 at 107.1 eV in SiH4 gas (our estimate from the 107.3 eV that Ozaki et al., 2016 give for Si 2p, which we take for the doublet's centre); Cl 2p3/2 at 207.39 eV in HCl gas (as given by Beach, 1985); O 1s at 539.9 eV in H2O gas (as given by Ozaki et al., 2016); Ga 2p3/2 at 1116.4 eV from the Fermi level in gallium (as given by the X-Ray Data Booklet), with HSE06 made to match r²SCAN on GaMe3 gas instead; In 3d5/2 at 443.9 eV from the Fermi level in indium (as given by the X-Ray Data Booklet), with HSE06 made to match r²SCAN on InMe3 gas instead; Zn 2p3/2 at 1021.8 eV from the Fermi level in zinc (as given by the X-Ray Data Booklet), with HSE06 made to match r²SCAN on ZnMe2 gas instead. ", "known_errors": "Our lab check was on OH, water and small molecules on oxides, half of them on TiO₂. r²SCAN missed 14 measured shifts between two lines of one element in one sample by 0.30 eV on average, or 11% of their mean size (HSE06 by 0.31 eV and PBEsol by 0.29 eV), and by 1.1 at most, and had the right sign in 14 of the 14 of 0.2 eV or more. It missed 4 distances between lines of unlike elements by 0.34 eV on average, or 0.16% (HSE06 by 0.26 eV and PBEsol by 0.53 eV), and by 0.5 at most. That met our own marks. It had no case like this one, with such a species on this sort of substrate, so these values' errors may be larger. The scale of Ga, In and Zn is set in a metallic crystal, and carries over to other materials less well. On such scales r²SCAN's binding energies of gases were off from measurements by -0.1 to +0.1 eV for Sn, -1.2 to -0.3 eV for Ti, -1.1 to -0.3 eV for Cr, +0.3 to +0.4 eV for Fe and +0.2 to +0.9 eV for Co (at most 0.3%), and no other element was tested. A distance between such a line and another element's has that error too, and shifts between like compounds should be surer. On the molecules by which we chose the PAW files, r²SCAN's shifts differed on average from those of all-electron PySCF, whose whole core relaxes, by 0.18 eV for Si (7%; 6 molecules; 0.11 eV in the final-state part alone), 0.09 eV for Cl (3%; 7 molecules; 0.03 eV in the final-state part alone), 0.03 eV for O (2%; 8 molecules; 0.05 eV in the final-state part alone), 0.04 eV for Ga (2%; 4 molecules; 0.29 eV in the final-state part alone), 0.04 eV for In (2%; 3 molecules; 0.08 eV in the final-state part alone) and 0.14 eV for Zn (6%; 3 molecules; 0.29 eV in the final-state part alone). In tests on a few insulators and semiconductors, a line moved by 0.03 eV on average and 0.16 at most with the holes twice as far apart, at the same coverage (21 holes, in PBEsol); by 0.03 eV on average and 0.10 at most with a thicker slab (9 holes, in PBEsol); by 0.01 eV on average and 0.08 at most with a finer k-mesh (15 holes, in PBEsol); by 0.03 eV on average and 0.13 at most with a cutoff of 600 eV and exact projectors (9 holes, in r²SCAN). Between our thin slabs of one compound, the distance of the substrate's own lines from each other varies by up to about 0.4 eV (0.7 in SrTiO₃). No shift of a surface species from a free molecule was checked against measurements, and such a one also has the error of the face's vacuum level. The lines are for this coverage, and include the field of the species in the other cells. In three PBEsol tests outside metals, a quarter of the coverage moved a line by 0.14 to 0.37 eV, or 14 to 27% of the species' change to the vacuum level. A line also depends on its structure: bonds 0.02 Å shorter moved one molecule's Hf 4f by 0.22 eV.", "substrate": {"about": "Its own lines are of a hole on one atom near the clean slab's middle, which is only 5 Å under its outermost atoms, moved by their initial-state shifts to the mean of that element's atoms there.", "binding_energy_eV": {"In 3d5/2": {"r²SCAN": 448.97, "HSE06": 449.05, "PBEsol": 448.82}, "Ga 2p3/2": {"r²SCAN": 1121.72, "HSE06": 1121.84, "PBEsol": 1121.49}, "Zn 2p3/2": {"r²SCAN": 1025.85, "HSE06": 1025.97, "PBEsol": 1025.75}, "O 1s": {"r²SCAN": 534.55, "HSE06": 534.54, "PBEsol": 534.64}}, "standard_deviation_of_those_atoms'_levels_in_r²SCAN_eV": {"In": 0.35, "Ga": 0.36, "Zn": 0.21, "O": 0.43}, "electronic_permittivity_in_the_slab's_middle_in_r²SCAN": 4.0, "change_of_the_vacuum_level_from_the_clean_face's_in_r²SCAN_eV": 0.34}, "lines": [{"line": "Si 2p3/2", "atom": "Si1", "which_is": "Si in ClH2OSi, bonded to H, O and Cl, and to O of the surface", "atoms_like_it_with_itself": 1, "bond_lengths_ang": {"H": [1.47], "O": [1.6], "Cl": [2.12], "surface O": [1.6]}, "height_over_the_clean_face's_outermost_heavy_atom_ang": 0.8, "binding_energy_eV": {"r²SCAN": 106.87, "HSE06": 106.96, "PBEsol": 106.65}, "shifts": [{"from": "free SiHCl3's Si bonded to H and 3 Cl", "eV": {"r²SCAN": -2.68, "HSE06": -2.64, "PBEsol": -2.74}, "initial-state_part_in_r²SCAN_eV": -1.99, "final-state_part_in_r²SCAN_eV": -0.69}], "in_r²SCAN": {"bader_charge_without_and_with_the_hole_e": [2.99, 2.78], "species'_gain_of_bader_electrons_with_the_hole": 0.3, "correction_for_the_hole's_images_already_included_eV": 2.95}}, {"line": "Cl 2p3/2", "atom": "Cl2", "which_is": "Cl in ClH2OSi, bonded to Si", "atoms_like_it_with_itself": 1, "bond_lengths_ang": {"Si": [2.12]}, "hydrogen_bonds": ["accepted from O, 2.44 Å from the H"], "height_over_the_clean_face's_outermost_heavy_atom_ang": -1.0, "binding_energy_eV": {"r²SCAN": 204.43, "HSE06": 204.45, "PBEsol": 204.31}, "shifts": [{"from": "free SiHCl3's Cl bonded to Si", "eV": {"r²SCAN": -2.18, "HSE06": -2.15, "PBEsol": -2.28}, "initial-state_part_in_r²SCAN_eV": -0.83, "final-state_part_in_r²SCAN_eV": -1.35}], "in_r²SCAN": {"bader_charge_without_and_with_the_hole_e": [-0.78, -0.02], "species'_gain_of_bader_electrons_with_the_hole": 0.15, "correction_for_the_hole's_images_already_included_eV": 2.79}}, {"line": "O 1s", "atom": "O3", "which_is": "O in ClH2OSi, bonded to H and Si", "atoms_like_it_with_itself": 1, "bond_lengths_ang": {"H": [0.99], "Si": [1.6]}, "hydrogen_bonds": ["donated to O, 1.65 Å from the H"], "height_over_the_clean_face's_outermost_heavy_atom_ang": 1.3, "binding_energy_eV": {"r²SCAN": 536.67, "HSE06": 536.68, "PBEsol": 536.61}, "shifts": [{"from": "the substrate's own line", "eV": {"r²SCAN": 2.12, "HSE06": 2.15, "PBEsol": 1.96}, "initial-state_part_in_r²SCAN_eV": 0.14, "final-state_part_in_r²SCAN_eV": 1.98}, {"from": "free H2O's O bonded to 2 H", "eV": {"r²SCAN": -3.23, "HSE06": -3.22, "PBEsol": -3.3}, "initial-state_part_in_r²SCAN_eV": -0.7, "final-state_part_in_r²SCAN_eV": -2.53}], "in_r²SCAN": {"bader_charge_without_and_with_the_hole_e": [-1.5, -0.85], "species'_gain_of_bader_electrons_with_the_hole": 0.17, "correction_for_the_hole's_images_already_included_eV": 3.01}}, {"line": "O 1s", "atom": "O4", "which_is": "surface O bonded to Ga, and to Si of the species", "atoms_like_it_with_itself": 1, "bond_lengths_ang": {"Ga": [1.79], "species Si": [1.6]}, "height_over_the_clean_face's_outermost_heavy_atom_ang": 0.4, "binding_energy_eV": {"r²SCAN": 536.11, "HSE06": 536.13, "PBEsol": 536.12}, "shifts": [{"from": "the substrate's own line", "eV": {"r²SCAN": 1.56, "HSE06": 1.6, "PBEsol": 1.48}, "initial-state_part_in_r²SCAN_eV": 0.3, "final-state_part_in_r²SCAN_eV": 1.26}], "in_r²SCAN": {"bader_charge_without_and_with_the_hole_e": [-1.47, -0.83], "correction_for_the_hole's_images_already_included_eV": 2.88}}], "agreement_of_the_functionals": {"shifts_whose_sign_they_agree_on": 5, "shifts_whose_sign_they_disagree_on": 0, "their_mean_span": "0.12 eV, or 5% of the shifts' mean size"}, "clean_face's_top_atoms'_binding_energies_in_r²SCAN_eV": ["O bonded to H, Ga and In, 2.7 Å deep: 535.99", "O bonded to H, Ga and In, 0.3 Å deep: 537.20", "O bonded to H and Ga, 0.0 Å deep: 536.09", "O bonded to H and Ga, 0.4 Å deep: 536.46", "O bonded to H and 2 Zn, 1.8 Å deep: 536.45", "O bonded to H, In and Zn, 0.5 Å deep: 535.83"], "structure": {"about": "In Å, with z along the outward normal. The atoms with lines are numbered, and the rest of the species and the slab's nearest atoms follow.", "cell_ang": [[10.829, 0.0, 0.0], [0.318, 10.751, 0.0], [0.0, 0.0, 24.0]], "atoms": ["Si1 0.00 0.00 0.00", "Cl2 -1.09 -0.17 -1.81", "O3 -0.22 1.50 0.53", "O4 1.50 -0.45 -0.35", "H -0.60 -0.95 0.95", "H -0.22 2.25 -0.12", "O -0.22 3.31 -1.38", "Ga 2.61 0.13 -1.63", "H -0.33 4.25 -1.17", "H -2.28 -2.27 -1.51", "H -2.63 2.51 -1.75", "Ga 1.01 3.02 -2.71", "O 3.17 -1.23 -2.77", "O 2.31 1.77 -2.41", "O -2.34 -3.09 -2.03", "O 4.43 0.47 -1.34", "O -1.71 -1.65 -4.68", "Ga -1.22 -2.97 -3.54", "O -3.09 2.46 -2.60", "H -4.11 1.07 -3.06", "O 0.07 2.26 -4.10", "Zn -1.85 2.39 -4.14"]}, "run_times": ["the ground state of a slab in VASP, in PBEsol and then r²SCAN and then HSE06, with its answer to a field (109 atoms): 1,727 s on 16 vCPUs (Intel Xeon).", "a core hole of a slab in VASP, in PBEsol and then r²SCAN and then HSE06, 4 runs (109 atoms): 879 to 1,245 s each on 16 vCPUs (AMD EPYC, Intel Xeon)."]}